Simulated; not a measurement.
{"molecule": "SiF(OH)", "what": "The cross section and rate for the ionisation of fluoro(hydroxo)silicon by electrons, with its polarisability, in the gas", "formula": "HFOSi", "ligands": {"OH": "hydroxo"}, "about": "Each species is calculated as one molecule in vacuum, in its lowest form found. Molecules are chosen to fill series, and some have never been made.", "series": ["The ions of MF(OH), in the gas", "The ions of Si(OH)X, in the gas", "The ions of SiFX, in the gas", "The ions of SiFₙ(OH), in the gas", "The ions of SiF₂₋ₙ(OH)ₙ, in the gas", "The ions of SiF(OH)ₙ, in the gas"], "method": {"structure": "The lowest form found of the neutral, a singlet, from starts that the learned potential OrbMol-v2 proposed. It was relaxed in ωB97X-D3(BJ), in PySCF.", "cross_section": "The binary-encounter-Bethe (BEB) model of Kim and Rudd (Phys. Rev. A 50, 3954), a formula with no fitted constant, on the binding and kinetic energies of Hartree–Fock orbitals from PySCF 2.15.1. Those are in def2-TZVP. The level with the largest share (95%) of the orbital that ωB97X-D3(BJ)'s ion lacks is moved to ωB97M-V's vertical ionisation energy, as is any that lies above that, and the others keep Hartree–Fock's energies, which are often too deep. The rates depend strongly on those levels, so they're rougher than the peak. It's the total over all the ions that a collision gives, but leaves out excitation followed by autoionisation. Orbitals of like energies are listed together. Atoms beyond Ne have that basis uncontracted, and SBKJC core potentials, after Huo and Kim (Chem. Phys. Lett. 319, 576). Ionisation from those cores is left out.", "on_G₀W₀'s_levels": "The same sum, on ωB97X-D3(BJ)'s orbitals in that basis, with their binding energies from PySCF's G₀W₀ (density-fitted, by analytic continuation), and with no level moved. Each estimates a band of the photoelectron spectrum, without spin–orbit coupling, though beyond about 20 eV a real band often breaks up into satellites. Levels that DFT puts deeper than 40 eV only keep DFT's energies, and are marked so. A level's make-up is Löwdin's, in the free atoms' orbitals.", "dipole_and_polarisability": "ωB97M-V without its VV10 term, in PySCF, with all electrons in x2c-TZVPPall and diffuse functions. The polarisability is the electronic part alone, from the dipole in small static fields."}, "checks_against_measurements": ["On 13 measured peak cross sections of main-group molecules (etchants, CO2 and halides of Si, Ga, Ge and Sn), BEB on Hartree–Fock's levels is off by a mean of 1.54 Å² (20.6%), and it misses the limits that were set beforehand (20% in values, 50% in their differences, and 85% of those with the right sign). Its mean signed error is -9.8%, and its largest is 3.71 Å². Its differences between related molecules are 38% off, and 10 of the 11 that are clearly not zero have the right sign. On those 13, BEB on G₀W₀'s levels is off by 22.7%, and misses the limits too. On 7 more (alcohols, oxides of nitrogen and C2H2), which are too few to judge, the two are off by 12.5% and 20.6%, or 16.1% and 19.5% with a rough value for SiMe4.", "The rates, and the cross sections away from the peak, aren't checked.", "On 240 measured photoelectron bands up to 20 eV, of 50 small closed-shell molecules with no metal (matched in order), G₀W₀ is off by a mean of 0.24 eV (1.6%) and at most 1.0 eV, which passes the limit of 3% that was set beforehand. On 58 measured first bands of closed shells, many with heavy atoms, G₀W₀ is off by a mean of 0.15 eV (1.3%) and at most 0.5 eV, which passes the limit of 3% that was set beforehand. Radicals' aren't checked.", "On 16 measured polarisabilities (of hydrides, halides, three metallocenes and OsO4), ωB97M-V is off by a mean of 0.31 Å³ (3.6%), which passes the limit of 6% that was set beforehand, as do its trends. It had no case like this one, so this counts as unchecked."], "vertical_ionisation_energy_eV": {"ωB97M-V": 10.53, "PBE0-D3(BJ)": 10.37, "r²SCAN-D4": 10.2, "B2GP-PLYP-D3(BJ)": 10.41, "CCSD(T)": 10.55}, "Hartree–Fock_orbitals_[binding_eV,kinetic_eV,electrons]": [[10.4, 21.4, 2, "moved to the ionisation energy"], [14.8, 57.0, 2], [15.5, 66.4, 2], [18.1, 77.4, 4], [19.6, 65.8, 2], [21.1, 53.6, 2], [37.1, 71.9, 2], [43.1, 102.4, 2], [560.1, 794.4, 2], [715.3, 1013.4, 2]], "BEB_cross_section_Å²": {"12 eV": 0.216, "15 eV": 0.645, "20 eV": 1.56, "30 eV": 3.25, "50 eV": 4.77, "70 eV": 5.26, "100 eV": 5.32, "200 eV": 4.49, "500 eV": 2.79, "1000 eV": 1.73}, "its_peak": {"eV": 88, "Å²": 5.35}, "BEB_rate_coefficient_for_Maxwellian_electrons_m³_per_s": {"kT = 2 eV": {"value": 1.1e-16, "with_the_methods'_highest_and_lowest_ionisation_energies": [1.1e-16, 1.3e-16]}, "kT = 3 eV": {"value": 8.9e-16, "with_the_methods'_highest_and_lowest_ionisation_energies": [8.8e-16, 1e-15]}, "kT = 5 eV": {"value": 6e-15, "with_the_methods'_highest_and_lowest_ionisation_energies": [5.9e-15, 6.5e-15]}, "kT = 10 eV": {"value": 3.3e-14, "with_the_methods'_highest_and_lowest_ionisation_energies": [3.3e-14, 3.4e-14]}}, "on_G₀W₀'s_levels": {"G₀W₀_levels_[binding_eV,kinetic_eV,electrons,make-up]": [[10.5, 26.5, 2, "53% Si 3s, 26% Si 3p"], [13.4, 59.2, 2, "87% O 2p"], [13.9, 70.0, 2, "70% O 2p, 23% F 2p"], [16.0, 75.1, 4, "83% F 2p"], [17.9, 70.9, 2, "63% F 2p, 21% O 2p"], [19.5, 47.6, 2, "55% O 2p"], [32.1, 72.7, 2, "73% O 2s"], [37.1, 102.4, 2, "87% F 2s"], [523.5, 793.8, 2, "100% O 1s", "DFT's"], [673.6, 1012.9, 2, "100% F 1s", "DFT's"]], "BEB_cross_section_Å²": {"12 eV": 0.195, "15 eV": 0.688, "20 eV": 1.83, "30 eV": 3.7, "50 eV": 5.39, "70 eV": 5.91, "100 eV": 5.96, "200 eV": 5.01, "500 eV": 3.1, "1000 eV": 1.92}, "its_peak": {"eV": 86, "Å²": 5.99}, "BEB_rate_coefficient_for_Maxwellian_electrons_m³_per_s": {"kT = 2 eV": 1.1e-16, "kT = 3 eV": 9.6e-16, "kT = 5 eV": 6.7e-15, "kT = 10 eV": 3.7e-14}, "agreement": "Its first level, at 10.52 eV, is within 1% of ωB97M-V's vertical ionisation energy. Its peak is 12% above that on Hartree–Fock's levels, and its rate at kT = 3 eV is 8% above theirs."}, "in_ωB97M-V": {"dipole_moment_D": 0.75, "mean_polarisability_Å³": 5.03}, "atoms_in_ωB97X-D3(BJ)_Å": "Si 0.000 0.000 0.000; F 1.241 0.917 -0.509; O 0.598 -1.510 -0.233; H 1.485 -1.626 -0.593", "run_times": ["ωB97X-D3(BJ) relaxations of a neutral species, with its vibrations, and its single points in four functionals and with spin–orbit coupling, and its ions at that structure, its Hartree–Fock orbitals and its dipole in small fields, in PySCF (4 atoms): 75 s on 4 vCPUs (AMD EPYC).", "ωB97X-D3(BJ) single points of a neutral and its cation, with the neutral's Hartree–Fock orbitals and G0W0 levels, in PySCF (4 atoms): 21 s on 4 vCPUs (AMD EPYC)."]}